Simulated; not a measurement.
{"formula": "CaV0.625Ti0.375O3", "space_group": "Pnma", "property": "random alloy", "of": {"alloy": "CaV1-xTixO3", "x": 0.375}, "method": {"name": "r²SCAN+U (U = 1.4 eV on Ti and 1 eV on V) on a special quasirandom cell of 80 atoms, at 0 K and without the entropy of mixing; the gap is HSE06's without spin–orbit coupling, from that cell's highest filled level to its lowest empty one", "program": "The DFT code, and icet 4.0 for the arrangement", "known_error": "In our tests on seven magnetic oxides of Ti or V, HSE06's gap was 0.9 to 2.2 eV wider than the measured one."}, "notes": ["The gap is that of one small arrangement, whose outermost levels may lie on a few atoms, so it can differ in a larger cell.", "HSE06 can hold up the moments of an open d shell, and open a false gap in a compound that is really a metal, or make a real gap far too wide.", "r²SCAN+U can choose the wrong magnetic order for an end member, or give one to a crystal that really has none.", "The distances are means over each shared site's 6 nearest atoms.", "The formation energy is relative to fcc Ca, Ti's fitted energy, V's fitted energy and O₂'s fitted energy."], "caution": "Some of these results are doubtful; see the notes after them.", "values": {"band_gap_eV": 1.8, "mixing_energy_meV_per_atom": 3.8, "interaction_parameter_eV_per_shared_site": 0.082, "formation_energy_eV_per_atom": -3.131, "net_spin_moment_μB_per_atom": null, "mean_sizes_of_spin_moments_in_atomic_spheres_μB": {"V": 0.75}, "density_g_per_cm3": 4.19, "volume_Å3_per_atom": 10.93, "volume_above_vegards_law_percent": 0.1, "mean_nearest_neighbour_distances_Å": {"V–O": 1.93, "Ti–O": 1.95}}, "structure": {"cell": {"a": 5.364, "b": 7.649, "c": 5.328}, "sites": [["Ca", "4c", 0.0384, 0.25, 0.4942], [{"V": 0.625, "Ti": 0.375}, "4a", 0, 0, 0], ["O", "4c", 0.4828, 0.25, 0.5715], ["O", "8d", 0.2157, 0.5369, 0.7033]], "relaxed_in": "r²SCAN+U", "starting_structure": "one between the relaxed CaVO3 and CaTiO3, both begun in the structure of CaVO3, which is a calculated one from the Materials Project"}, "ground_state": {"method": "r²SCAN+U", "program": "dft", "energy_above_hull_meV_per_atom": 6}, "notes_on_the_results": {"notes": ["The cell's spins were started in the antiferromagnetic order that was found for CaVO3, with its ions' orbitals filled as in the end members. No other start was tried, so a lower state may exist, and a real alloy's spins may be disordered. The mixing energy is taken from each end member's own lowest state, which for CaTiO3 has no moments.", "The cell's net moment of 0.03 μB per atom doesn't count as a value, since it depends on how this one arrangement shares the atoms between the two directions of spin.", "A U can give moments to a compound with one d electron that really has none, as it does the metal SrVO₃, and VO₂, whose ions really pair. An end member here has similarly small moments, so the alloy's values may share that doubt.", "The structure is the supercell's average, in CaVO3's symmetry, and the atoms lie up to 0.07 Å from its sites. A learned potential took the relaxation's first steps, and DFT finished it."]}, "run_times": {"this_property": ["r²SCAN+U single point, 5 runs (20 atoms): from 13 s (150 k-points, light settings) to 21 s (36 k-points, spin-polarised) on 4 vCPUs (AMD EPYC), summing to 77 s.", "r²SCAN+U single point, 22 runs (spin-polarised): from 10 s (20 atoms, 192 k-points, light settings) to 60 s (40 atoms, 96 k-points, light settings) on 16 vCPUs, summing to 9.4 min.", "r²SCAN+U search for the lowest filling of the orbitals, 2 runs (20 atoms, 18 k-points, spin-polarised, light settings): 15 s to 5.1 min each on 4 vCPUs (AMD EPYC).", "r²SCAN+U relaxation, 2 runs (20 atoms, spin-polarised): 18 s (96 k-points, 10 steps) and 42 s (200 k-points, 8 steps) on 16 vCPUs (AMD EPYC).", "r²SCAN+U single point with band energies, 3 runs (20 atoms, 200 k-points, spin-polarised): from 16 s (bands at 10 k-points) to 32 s (bands at 181 k-points) on 16 vCPUs (AMD EPYC), summing to 73 s.", "The learned potential PET-MAD, first guess at the structure, which DFT may not use (20 atoms): 13 s on 4 vCPUs (AMD EPYC).", "r²SCAN+U single point, 2 runs (20 atoms): 33 s (36 k-points, spin-polarised) and 49 s (200 k-points) on 4 vCPUs (Intel Xeon).", "r²SCAN+U single point (80 atoms, 48 k-points, spin-polarised): 9.3 min on 16 vCPUs (Intel Xeon).", "r²SCAN+U relaxation (20 atoms, 36 k-points, 5 steps): 31 s on 4 vCPUs (Intel Xeon).", "r²SCAN+U relaxation (80 atoms, 3×3×3 k-mesh, spin-polarised, 7 steps): 12 min on 16 vCPUs (Intel Xeon).", "r²SCAN+U single point with band energies, 5 runs: from 17 s (20 atoms, 200 k-points, bands at 72 k-points) to 15 min (80 atoms, 48 k-points, bands at 119 k-points, spin-polarised) on 16 vCPUs (Intel Xeon), summing to 35 min.", "The learned potential PET-OMat, relaxations of the shaken end members, with the choice of their supercell (80 atoms): 48 s on 4 vCPUs (AMD EPYC).", "icet and the learned potential PET-OMat, search for a special quasirandom structure, and its relaxation to start DFT from (80 atoms): 33 s on 4 vCPUs (AMD EPYC).", "r²SCAN+U relaxation, unconverged (80 atoms, 3×3×3 k-mesh, spin-polarised, 6 steps): 18 min on 16 vCPUs (Intel Xeon).", "r²SCAN+U relaxation, unconverged (80 atoms, 3×3×3 k-mesh, spin-polarised, 6 steps): 70 min on 16 vCPUs (Intel Xeon).", "HSE06 single point with band energies (80 atoms, 8 k-points, bands at 1 k-point, spin-polarised): 9.9 min on 32 vCPUs (Intel Xeon).", "Together these used 48 vCPU-hours.", "Its runs, timed or not, include those on its pure end members."]}}